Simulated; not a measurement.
{"material": "amorphous SiO₂/largely crystalline HfO₂ with an oxide layer of 50% Dy and 50% Po", "family": "dipole layers between amorphous silica and largely crystalline hafnia", "design": {"dopant": "Dy", "codopant": "Po", "share": 50}, "added_cations_1e14_per_cm2": {"Dy": 3.63, "Po": 3.63}, "method": "Learned potentials made this structure. NEP89 quenched the two films, and PET-MAD relaxed them, and then, with every mass set to 25 u, melted the middle of the stack at 5000 K, held it at 3200 K for 4.5 ps, cooled it to 1400 K in 9 ps and then to 100 K, and relaxed it. r²SCAN in our DFT code at 500 eV (PAW, Γ point, dipole correction) then relaxed it for up to 12 steps, towards 0.12 eV/Å. Atoms tagged 0 stayed where the potentials put them, and those tagged 2 moved as one body. The undoped stacks' and crystalline oxides' values were calculated beforehand in our DFT code, with the same PAW files. A threshold shift is the vacuum step of a blank, which is the same stack with a layer of HfO₂, less this stack's. The learned potential is poor for open 4f shells, so it melted Y in place of Dy, and only the DFT relaxation tells the two apart. There Dy is trivalent, with its 4f electrons held in the core, so their levels are left out of the gap.", "check_against_measurements": "This method missed its check: for six elements, differences between mean shifts were 0.32 V off, where 0.25 was allowed and predicting no change gives 0.44. That supports a large change's direction, and not its size. The other quantities are unchecked. Measured with Dy alone, in other stacks: about −0.25 V from a 1 nm cap, of which an unknown share reached the interface (Van Elshocht et al., Journal of Vacuum Science and Technology B 27, 209, 2009). No measured shift was compared for Po.", "limits": "There is no silicon channel, gate metal or fixed charge, and the layer was put at the interface by hand. The potentials have no explicit long-range electrostatics. PET-MAD's energies favour large dipoles more than r²SCAN's do, so it probably exaggerates differences between layers. The slab's free faces can set its gap. The melt's height is fixed by an assumed volume for each oxide, which the added thickness mostly repeats.", "note": "This is one small glass. Its step scatters from glass to glass by 0.6 to 1.2 V, depending on the layer, so only the mean of many is a prediction. A state's shares are as our DFT code divides it among the atoms, and another division would give other shares.", "caution": "Some of these results are doubtful; see the notes after them.", "zero_of_the_shifts": "The blank only adds HfO₂ to HfO₂, which should shift nothing, yet its vacuum step lies 0.26 ± 0.05 V from that of the stack with no layer, for an unknown cause. So the zero of these shifts is unsure by about that much, and those from the blank were mostly more negative than the measured ones.", "threshold_shift_of_all_cells_V": {"mean": -0.681, "standard_error": 0.073, "cells": 126, "mean_from_the_stack_with_no_layer": -0.402}, "r2SCAN": {"vacuum_step_hafnia_less_silica_eV": -0.327, "slab_gap_eV": 2.764, "highest_filled_state_shares": {"O": 0.95, "Si": 0.0, "Hf": 0.05, "Po": 0.0, "Dy": 0.0}, "lowest_empty_state_shares": {"O": 0.47, "Si": 0.02, "Hf": 0.0, "Po": 0.48, "Dy": 0.02}, "threshold_shift_V": -0.447, "largest_force_left_eV_per_angstrom": 0.227, "dopants": {"Dy": {"effective_coordination_number": 4.89, "oxygen_bond_angstrom": 2.26, "share_of_its_oxygens_on_Si": 0.56, "share_of_its_oxygens_on_Hf": 0.44}, "Po": {"effective_coordination_number": 3.67, "oxygen_bond_angstrom": 2.089, "share_of_its_oxygens_on_Si": 0.29, "share_of_its_oxygens_on_Hf": 0.5}}, "Si_O_Si_bridges": 39, "oxygens_on_one_Si": 18, "O_O_bonds": 0}, "structure_from_the_learned_potentials": {"cell_angstrom": [10.5, 10.5, 30.0], "elements": "O O O O O O Si O O O O Si O Si O O O O O O Si Si O O O Si O O Si Si O O Si O O O Si Si O O O Si O Si O Si O O O O O Si Si Si O O Si Si O Si O Si O Si O O O Si O O O Si O O O Hf O O O Hf Hf Hf O O O Hf Hf O O O O O O O O O O O Hf O O Hf O Hf O Hf O O Hf Hf O O Hf O O Hf Hf Hf O O O O O Hf Hf Hf O O O O O O Hf O O O Hf Hf O O Hf Hf O O O O Po Dy O O O O O O Po Po O Dy O O Po Dy O O Dy O", "tags": "1000110101101101010001000110101111010011010010111001100011011011001000101211222212112122121222211111122121122121211221122221211112122112111222121111111111111111111111", "positions_angstrom": [[0.695, 6.038, 12.892], [0.661, 9.747, 8.404], [6.392, 0.08, 6.139], [7.056, 6.276, 8.029], [9.319, 1.415, 12.174], [6.766, 4.402, 10.07], [3.548, 4.322, 8.651], [3.68, 0.065, 12.889], [1.014, 5.761, 5.781], [2.162, 8.793, 10.502], [4.375, 7.172, 18.708], [2.032, 4.522, 6.08], [4.036, 6.836, 12.061], [6.753, 9.754, 10.14], [0.21, 8.219, 6.286], [8.8, 1.94, 9.657], [8.786, 9.761, 7.129], [3.822, 5.331, 9.89], [6.623, 9.384, 8.553], [3.448, 2.837, 9.298], [7.683, 5.137, 8.96], [7.742, 6.946, 17.746], [4.848, 4.446, 7.682], [6.923, 8.059, 6.204], [3.56, 4.6, 5.428], [10.259, 6.542, 9.764], [5.228, 4.376, 12.036], [0.083, 6.417, 8.193], [1.568, 10.014, 9.692], [8.781, 2.547, 8.153], [8.318, 10.096, 10.587], [2.62, 4.489, 12.054], [2.367, 0.045, 13.971], [8.278, 9.961, 15.622], [0.452, 0.403, 6.026], [10.481, 3.747, 11.755], [10.4, 6.648, 6.582], [6.131, 1.59, 6.706], [0.974, 5.619, 10.336], [2.88, 10.489, 15.513], [1.228, 3.154, 5.631], [1.079, 4.944, 11.78], [7.602, 1.926, 7.266], [0.953, 1.858, 6.592], [10.019, 7.868, 10.6], [5.069, 4.354, 6.075], [8.785, 5.831, 9.944], [6.404, 8.386, 10.938], [7.792, 3.449, 12.402], [2.431, 1.623, 7.202], [10.278, 2.245, 7.646], [9.36, 2.972, 12.614], [9.422, 0.823, 10.671], [3.51, 1.493, 8.394], [5.62, 2.829, 5.755], [5.017, 1.381, 7.86], [0.659, 2.261, 14.903], [6.838, 4.626, 11.711], [8.871, 6.285, 6.096], [3.945, 5.311, 11.531], [0.504, 0.48, 10.505], [7.275, 6.494, 6.437], [8.349, 7.472, 16.354], [8.28, 8.455, 15.076], [2.263, 4.556, 7.692], [8.531, 4.134, 8.022], [5.57, 0.244, 10.651], [10.399, 9.663, 6.959], [6.222, 5.468, 5.682], [3.064, 0.186, 9.203], [9.548, 8.09, 14.102], [7.186, 9.444, 7.018], [5.328, 8.228, 16.405], [4.0, 10.207, 24.559], [0.469, 6.577, 20.887], [9.219, 7.367, 20.388], [9.237, 2.56, 22.558], [7.496, 7.766, 24.514], [7.502, 10.209, 24.562], [5.748, 3.808, 24.142], [5.813, 2.355, 20.34], [7.499, 1.149, 23.037], [0.612, 1.123, 20.909], [1.491, 3.169, 15.996], [3.998, 2.514, 24.509], [0.444, 2.017, 17.681], [4.003, 6.394, 23.036], [9.25, 0.03, 22.748], [7.16, 3.675, 19.695], [3.997, 4.957, 24.567], [3.253, 9.964, 18.059], [2.243, 2.554, 22.557], [0.503, 4.954, 24.572], [9.244, 7.808, 22.556], [5.752, 0.031, 22.745], [4.451, 3.849, 20.277], [5.852, 0.589, 16.209], [4.01, 6.544, 21.014], [2.656, 3.339, 20.477], [7.436, 6.699, 20.946], [6.732, 5.661, 17.474], [5.752, 9.059, 24.134], [5.745, 2.557, 22.554], [1.501, 5.074, 17.26], [7.498, 4.958, 24.571], [8.187, 3.905, 18.118], [5.26, 9.441, 20.157], [0.493, 2.512, 24.512], [9.246, 3.808, 24.146], [5.635, 7.6, 20.364], [5.751, 5.278, 22.752], [5.339, 1.555, 18.588], [7.499, 6.397, 23.042], [3.73, 1.365, 20.863], [1.961, 8.864, 20.143], [2.253, 9.056, 24.135], [0.503, 6.391, 23.039], [9.304, 0.646, 20.134], [5.025, 6.085, 14.963], [2.259, 7.803, 22.55], [7.492, 2.515, 24.515], [4.006, 7.764, 24.507], [9.251, 5.281, 22.76], [2.325, 6.943, 19.997], [3.999, 1.145, 23.034], [0.933, 7.331, 14.282], [10.295, 4.017, 17.789], [0.622, 0.19, 18.52], [9.081, 1.95, 18.58], [0.508, 7.762, 24.506], [6.621, 0.454, 13.242], [2.251, 5.276, 22.749], [9.25, 9.06, 24.14], [2.834, 7.667, 15.51], [7.049, 8.177, 14.047], [0.501, 10.203, 24.565], [4.82, 6.223, 17.04], [2.259, 0.222, 19.862], [7.498, 1.142, 20.879], [2.248, 0.028, 22.746], [0.498, 1.144, 23.039], [2.249, 3.807, 24.142], [5.362, 2.456, 14.465], [5.752, 7.806, 22.55], [9.91, 3.031, 14.148], [9.185, 9.229, 19.895], [5.138, 1.65, 12.579], [8.316, 7.789, 11.955], [2.177, 2.268, 18.826], [7.339, 5.991, 12.287], [7.04, 3.081, 16.721], [6.974, 8.062, 18.616], [1.797, 7.083, 17.989], [1.599, 9.183, 13.613], [7.356, 1.283, 15.11], [4.914, 7.975, 14.439], [1.96, 4.918, 19.408], [4.11, 8.882, 11.22], [3.595, 4.646, 17.025], [8.906, 6.227, 18.63], [1.888, 9.04, 16.883], [5.516, 9.821, 18.059], [0.685, 6.099, 15.781], [1.587, 1.484, 13.794], [4.846, 2.596, 16.758], [10.467, 1.195, 15.914]]}, "structure_after_r2SCAN": {"cell_angstrom": [10.5, 10.5, 30.0], "elements": "O O O O O O Si O O O O Si O Si O O O O O O Si Si O O O Si O O Si Si O O Si O O O Si Si O O O Si O Si O Si O O O O O Si Si Si O O Si Si O Si O Si O Si O O O Si O O O Si O O O Hf O O O Hf Hf Hf O O O Hf Hf O O O O O O O O O O O Hf O O Hf O Hf O Hf O O Hf Hf O O Hf O O Hf Hf Hf O O O O O Hf Hf Hf O O O O O O Hf O O O Hf Hf O O Hf Hf O O O O Po Dy O O O O O O Po Po O Dy O O Po Dy O O Dy O", "tags": "1000110101101101010001000110101111010011010010111001100011011011001000101211222212112122121222211111122121122121211221122221211112122112111222121111111111111111111111", "positions_angstrom": [[0.664, 5.822, 12.891], [0.661, 9.747, 8.404], [6.392, 0.08, 6.139], [7.056, 6.276, 8.029], [9.25, 1.267, 12.17], [6.753, 4.353, 10.024], [3.548, 4.322, 8.651], [3.52, -0.183, 13.022], [1.014, 5.761, 5.781], [2.198, 8.755, 10.468], [4.202, 6.649, 18.676], [2.032, 4.522, 6.08], [3.974, 6.666, 12.123], [6.712, 9.644, 10.157], [0.21, 8.219, 6.286], [8.803, 1.885, 9.643], [8.786, 9.761, 7.129], [3.796, 5.328, 9.891], [6.623, 9.384, 8.553], [3.448, 2.837, 9.298], [7.683, 5.137, 8.96], [7.531, 6.464, 17.733], [4.848, 4.446, 7.682], [6.923, 8.059, 6.204], [3.56, 4.6, 5.428], [10.264, 6.502, 9.774], [5.167, 4.217, 11.978], [0.083, 6.417, 8.193], [1.585, 9.995, 9.688], [8.781, 2.547, 8.153], [8.281, 10.01, 10.565], [2.563, 4.301, 11.972], [2.183, -0.204, 14.093], [8.085, 9.523, 15.803], [0.452, 0.403, 6.026], [10.391, 3.594, 11.727], [10.4, 6.648, 6.582], [6.131, 1.59, 6.706], [0.908, 5.477, 10.314], [2.631, 10.311, 15.662], [1.228, 3.154, 5.631], [1.015, 4.764, 11.741], [7.602, 1.926, 7.266], [0.953, 1.858, 6.592], [10.061, 7.794, 10.67], [5.069, 4.354, 6.075], [8.756, 5.851, 9.954], [6.41, 8.23, 10.9], [7.698, 3.277, 12.348], [2.431, 1.623, 7.202], [10.278, 2.245, 7.646], [9.258, 2.826, 12.586], [9.389, 0.73, 10.649], [3.51, 1.493, 8.394], [5.62, 2.829, 5.755], [5.017, 1.381, 7.86], [0.406, 1.994, 14.9], [6.775, 4.474, 11.676], [8.871, 6.285, 6.096], [3.886, 5.165, 11.524], [0.485, 0.411, 10.52], [7.275, 6.494, 6.437], [8.112, 6.991, 16.331], [8.086, 8.056, 15.115], [2.263, 4.556, 7.692], [8.531, 4.134, 8.022], [5.49, 0.05, 10.724], [10.399, 9.663, 6.959], [6.222, 5.468, 5.682], [3.064, 0.186, 9.203], [9.386, 7.762, 14.158], [7.186, 9.444, 7.018], [5.151, 7.761, 16.438], [3.684, 9.689, 24.549], [0.125, 6.115, 20.881], [8.898, 6.953, 20.384], [8.92, 2.043, 22.547], [7.18, 7.249, 24.503], [7.186, 9.692, 24.552], [5.431, 3.29, 24.131], [5.484, 1.883, 20.33], [7.182, 0.632, 23.026], [0.336, 0.6, 20.847], [1.268, 2.763, 16.067], [3.681, 1.996, 24.498], [0.178, 1.559, 17.662], [3.686, 5.877, 23.026], [8.933, -0.487, 22.738], [6.893, 3.169, 19.696], [3.68, 4.44, 24.557], [3.127, 9.421, 18.131], [1.926, 2.036, 22.546], [0.186, 4.436, 24.561], [8.928, 7.29, 22.546], [5.435, -0.486, 22.734], [4.133, 3.377, 20.285], [5.607, 0.123, 16.149], [3.692, 6.073, 21.001], [2.336, 2.898, 20.496], [7.153, 6.197, 20.933], [6.535, 5.165, 17.453], [5.435, 8.542, 24.124], [5.429, 2.04, 22.543], [1.244, 4.668, 17.302], [7.181, 4.441, 24.561], [7.916, 3.469, 18.137], [5.015, 8.934, 20.149], [0.176, 1.994, 24.502], [8.93, 3.291, 24.136], [5.351, 7.09, 20.358], [5.434, 4.761, 22.742], [5.056, 1.057, 18.578], [7.183, 5.88, 23.031], [3.457, 0.887, 20.863], [1.621, 8.43, 20.145], [1.936, 8.539, 24.124], [0.187, 5.874, 23.029], [8.931, 0.231, 20.258], [4.911, 5.666, 14.914], [1.942, 7.286, 22.539], [7.175, 1.998, 24.504], [3.69, 7.247, 24.497], [8.934, 4.764, 22.749], [1.984, 6.504, 20.064], [3.682, 0.628, 23.024], [0.812, 7.014, 14.368], [10.012, 3.553, 17.784], [0.613, -0.361, 18.216], [8.875, 1.417, 18.623], [0.191, 7.245, 24.496], [6.468, 0.328, 13.343], [1.934, 4.758, 22.739], [8.934, 8.543, 24.129], [2.699, 7.273, 15.442], [6.871, 7.923, 14.051], [0.184, 9.686, 24.555], [4.609, 5.74, 17.004], [2.036, -0.244, 19.854], [7.117, 0.645, 20.898], [1.931, -0.49, 22.735], [0.182, 0.626, 23.028], [1.932, 3.29, 24.132], [4.863, 2.201, 14.567], [5.435, 7.289, 22.539], [9.773, 2.9, 14.13], [8.933, 8.843, 19.9], [4.94, 1.449, 12.743], [8.278, 7.62, 11.954], [1.882, 1.818, 18.848], [7.304, 5.817, 12.274], [6.78, 2.535, 16.779], [6.802, 7.574, 18.639], [1.562, 6.685, 18.036], [1.399, 8.937, 13.774], [7.237, 0.85, 15.31], [4.732, 7.56, 14.476], [1.656, 4.479, 19.429], [4.099, 8.742, 11.301], [3.32, 4.222, 17.028], [8.684, 5.748, 18.632], [1.707, 8.661, 16.973], [5.35, 9.328, 18.062], [0.483, 5.749, 15.822], [1.373, 1.212, 13.836], [4.432, 2.037, 16.735], [10.051, 0.968, 15.831]]}, "notes_on_the_results": {"known_limit": "Where our DFT code holds a lanthanide's 4f shell in the core, it uses pslibrary's PAW files with an added f projector. That projector was set by agreement with VASP, so a repeat in VASP isn't wholly independent. "}, "run_times": ["melt and quench of 2 cells with the learned potential PET-MAD, 64 runs (166 atoms): 2,064 to 7,037 s each on 4 vCPUs (AMD EPYC, Intel Xeon).", "r²SCAN relaxation in our DFT code, 128 runs (166 atoms): 518 to 2,985 s each on 16 vCPUs (AMD EPYC, Intel Xeon).", "HSE06 single point in our DFT code, 4 runs (166 atoms): 875 to 1,582 s each on 16 vCPUs (AMD EPYC, Intel Xeon)."]}